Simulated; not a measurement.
{"step": "RuO2* → RuO* + O*", "covered_by": "I*, 6 in the cell, or 5.9 a nm²", "face": "Ru(0001)", "about": "Part of a network of reactions for the thermal atomic layer deposition of Ru on itself. The slab was cut from the crystal at rev-vdW-DF2's lattice (a = 2.711, c = 4.276 Å), and is 6.4 Å thick, with its lowest 50% of atoms held. In rev-vdW-DF2's tests of this slab with Cl, CO and an adatom, a finer k-mesh than the energies' moved an energy of adsorption by up to 0.01 eV (0.5%), a wider cell (where the site was the same) by 0.01 eV (0.6%), and more held layers by 0.07 eV (3.3%), where the percentages are of those energies' mean size.", "method": "Plane-wave PAW DFT in our DFT code. rev-vdW-DF2 made the structures and vibrations, from starts that learned potentials proposed, and r²SCAN+rVV10, optB88-vdW and RPBE are single points on those structures. optB88-vdW is close kin to rev-vdW-DF2, so their agreement shows little. RPBE has no dispersion, so it binds large fragments too weakly, to the slab and to each other. A star marks what is adsorbed. Energies are electronic, with no zero-point energy unless they say so. PET-MAD ran with D3 dispersion. The slab is Ru64, with its lowest 32 atoms held, in a cell of 1.02 nm² by 22.5 Å, with a dipole correction. Its k-mesh is 2×2 shifted for structures and 3×3 shifted for energies, which are extrapolated from a Gaussian smearing of 0.2 eV. Each energy had a search for lower electronic states. rev-vdW-DF2's also tested for a magnet, and the other methods have spin only where it found one. In a bond or a structure the slab's atoms are marked (s) and the layer's (l), and z is from the slab's highest atom under the layer alone. Atoms count as bonded within 1.22 times the sum of their covalent radii plus 0.1 Å, and hollows of different stacking aren't told apart. Wavenumbers are with the slab held still, so by the reduced mass the stretch of a bond to one of its atoms is too low, by up to about half where that atom is much the lighter. The layer is held still too, so the stretch of a heavy atom's bond to one of its light atoms can be several times too low. The layer's copies are spectators, and whatever the equation names is added to them. Every structure has that same count, which stay whole on the slab but are arranged anew, and its energy is taken against the layer alone, as its own search arranged it, which needn't be the lowest way. What is added can squeeze the spectators into the rest of a small cell, which can cost more than on a wide face at this coverage. Only a metal atom that is added, bare or in a complex, may bond to spectators, and not if one of its ligands is their like. Any other bond to one counts as another species, and so as another step. Whether such a layer would form, or last at a process's temperature, isn't tested here. Each reactant and product is at its lowest found, in a cell of its own with the whole layer.", "the_layer_alone_in_rev-vdW-DF2": {"copies_by_their_bonds": {"I to 3 Ru": 6}}, "search": "The learned potential PET-MAD began 18 scans and 40 guesses with the bonds half made, tried tops in 80 further arrangements of the spectators, and refined the lowest. A further search put DFT's top on the clean face among the spectators. DFT tried only the lowest few paths, and a lower one may exist. Moves between sites, of the spectators too, are taken to be faster than the step.", "known_errors": ["Against 15 barriers of small molecules on Ru, Rh, Ir and NiAl, derived from measurements (three are those of functionals that match molecular beams, one of them RPBE), the mean absolute error was 0.41 eV (46% of the mean size) in rev-vdW-DF2, 0.50 (55%) in r²SCAN+rVV10, 0.35 (39%) in optB88-vdW and 0.16 (18%) in RPBE. On average rev-vdW-DF2 put the 7 from the gas 0.56 eV (77%) too low, the 5 splittings on the surface 0.29 eV (31%) too low and the 3 recombinations 0.28 eV (22%) too high. In rev-vdW-DF2, 29 differences between them of over 0.2 eV (0.87 on average) were 58% off, and 86% had the right sign. So rev-vdW-DF2 missed our pass mark (0.2 eV and 25%, with differences under 50% off and 85% right in sign). RPBE met it. Trends between faces are barely tested. No measured case had a halogen, a precursor or a large ligand, or was on Mo or a silicide.", "In all 26 whole reactions that were checked against tabulated enthalpies (of metal halides, carbonyls and RuO₄), all four methods put the way from the gaseous precursor to the film too far uphill, by a mean 1.6 to 1.9 eV a molecule (47% to 57% of the mean size). Their spread doesn't show this error, and how it's shared among the steps is unknown.", "That check is of clean faces. Among spectators only two values were checked, water's binding among O on Ru and CO's barrier to burning among O on Rh (with 0.44 of a layer, against the measured 0.5), and the mean absolute error was 0.18 eV (20% of the mean size) in rev-vdW-DF2, 0.33 (37%) in r²SCAN+rVV10, 0.18 (21%) in optB88-vdW and 0.27 (30%) in RPBE. These are too few for a pass.", "A lower arrangement may exist. A fragment that is no step's reactant has seldom had such a start.", "Of 161 random states and tops on covered faces, a search twice as long from another seed found one lower by over 0.1 eV for 29 (18%), by 1.12 eV at most, and only a higher one for 25. It found one for 1 of the 2 that had none.", "In 14 random cases with no spin in the narrower cells, VASP's r²SCAN+rVV10 gave the saddles' heights over their two ends within 0.008 eV of this program's on average (1.0% of their mean size), and 0.04 eV at worst."], "outcome": "The top is a saddle that was converged on DFT's forces, with a negative curvature along its mode. DFT relaxations from its two sides gave the structures before and after it. Those could stop at 0.05 eV/Å, so either may be a shelf and no true minimum.", "top_above_the_reactants_eV": {"covered": {"rev-vdW-DF2": 0.37, "r²SCAN+rVV10": 0.27, "optB88-vdW": 0.32, "RPBE": 0.46, "range": "0.19 eV, 54% of their mean size (0.10 eV without RPBE)"}, "clean": {"rev-vdW-DF2": 0.2, "r²SCAN+rVV10": 0.19, "optB88-vdW": 0.2, "RPBE": 0.21}}, "top_above_the_free_molecule_eV": {"covered": {"rev-vdW-DF2": -3.64, "r²SCAN+rVV10": -4.09, "optB88-vdW": -3.65, "RPBE": -1.93, "range": "2.16 eV, 65% of their mean size (0.45 eV without RPBE)", "signs": "agree"}, "clean": {"rev-vdW-DF2": -4.83, "r²SCAN+rVV10": -5.32, "optB88-vdW": -4.76, "RPBE": -3.33}}, "top_above_the_products_eV": {"covered": {"rev-vdW-DF2": 0.91, "r²SCAN+rVV10": 0.96, "optB88-vdW": 0.88, "RPBE": 1.0, "range": "0.12 eV, 13% of their mean size (0.08 eV without RPBE)"}, "clean": {"rev-vdW-DF2": 0.62, "r²SCAN+rVV10": 0.6, "optB88-vdW": 0.61, "RPBE": 0.92}}, "reaction_energy_eV": {"covered": {"rev-vdW-DF2": -0.54, "r²SCAN+rVV10": -0.69, "optB88-vdW": -0.56, "RPBE": -0.54, "range": "0.15 eV, 26% of their mean size (0.15 eV without RPBE)", "signs": "agree"}, "clean": {"rev-vdW-DF2": -0.41, "r²SCAN+rVV10": -0.41, "optB88-vdW": -0.41, "RPBE": -0.72}}, "rise_of_the_top_from_the_clean_face_eV": {"rev-vdW-DF2": 1.18, "r²SCAN+rVV10": 1.23, "optB88-vdW": 1.1, "RPBE": 1.4, "range": "0.30 eV, 24% of their mean size (0.13 eV without RPBE)", "signs": "agree"}, "rates": {"about": "By transition-state theory, at kT/h over the highest in free energy of the top and the two sides, with no tunnelling, diffusion or count of equivalent paths. Where two fragments meet, a constant is per site, and is to be multiplied by both coverages. The adsorbate's atoms vibrate harmonically on a rigid slab, with imaginary modes and those under 50 cm⁻¹ raised to that, which understates the entropy of what is loosely bound. They leave out the layer's own vibrations and the entropy of its arrangements.", "°C": [200, 300, 400], "forward": {"rev-vdW-DF2_zero_point_change_to_the_top_eV": -0.03, "rev-vdW-DF2_prefactor_over_the_top_at_300_°C_per_s": "4.3e+12", "log10_rate_constant_per_s": {"rev-vdW-DF2": [9.0, 9.6, 10.1], "r²SCAN+rVV10": [10.0, 10.5, 10.9], "optB88-vdW": [9.4, 10.0, 10.4], "RPBE": [8.0, 8.8, 9.4], "range": [2.0, 1.7, 1.5], "range_without_RPBE": [1.0, 0.9, 0.8]}}, "backward": {"rev-vdW-DF2_zero_point_change_to_the_top_eV": -0.02, "rev-vdW-DF2_prefactor_over_the_top_at_300_°C_per_s": "4.0e+12", "log10_rate_constant_per_s": {"rev-vdW-DF2": [3.1, 4.8, 6.0], "r²SCAN+rVV10": [2.6, 4.4, 5.6], "optB88-vdW": [3.4, 5.0, 6.2], "RPBE": [2.2, 4.0, 5.3], "range": [1.2, 1.0, 0.9], "range_without_RPBE": [0.8, 0.6, 0.6]}}, "from_the_gas": {"about": "Of an ideal gas that is trapped at every collision, and then either leaves or takes this step, on 15 sites a nm². It assumes a free way to where the path begins, which may be a ready hole in the layer, so the real chance may be orders of magnitude lower.", "collisions_per_site_and_s_at_10_Pa": [7000.0, 6400.0, 5900.0], "log10_chance_per_collision_if_the_way_in_is_free": {"rev-vdW-DF2": [0.0, 0.0, 0.0], "r²SCAN+rVV10": [0.0, 0.0, 0.0], "optB88-vdW": [0.0, 0.0, 0.0], "RPBE": [0.0, 0.0, 0.0], "range": [0.0, 0.0, 0.0], "range_without_RPBE": [0.0, 0.0, 0.0]}}}, "in_rev-vdW-DF2": {"apart": {"RuO2*": "Ru to 3 Ru; O to 1 Ru (×2); Ru to a spectator's I (×2)", "RuO*": "Ru to 3 Ru; O to 1 Ru; Ru to a spectator's I", "O*": "O to 3 Ru"}, "along_the_path": {"before": {"eV_against_the_top_on_the_structures_mesh": -0.06, "parting_Ru1–O2_Å": 2.02, "bonded": "Ru to 2 Ru; O to 2 Ru (×2); Ru to a spectator's I (×2)"}, "top": {"eV_against_the_top_on_the_structures_mesh": 0.0, "parting_Ru1–O2_Å": 2.24, "bonded": "Ru to 3 Ru; O to 3 Ru; O to 2 Ru; Ru to a spectator's I (×2)"}, "after": {"eV_against_the_top_on_the_structures_mesh": -0.05, "parting_Ru1–O2_Å": 2.77, "bonded": "Ru to 2 Ru; O to 3 Ru; O to 2 Ru; Ru to a spectator's I (×2)"}}, "at_the_top": {"bonds_to_the_slab_Å": {"Ru1–Ru(s)": [2.32, 2.81, 3.06], "O2–Ru(s)": [2.01, 2.02, 2.27], "O3–Ru(s)": [2.03, 2.12]}, "own_bonds_Å": {"Ru1–O2": 2.24, "Ru1–O3": 1.96}, "bader_charge_e": -1.17, "bader_charges_e": {"Ru1": 0.59, "O2": -0.9, "O3": -0.87}, "work_function_eV": {"the_layer_alone": 4.43, "with_it": 4.62}, "wavenumbers_cm-1": "70i 132 151 192 295 397 433 462 514", "to_the_nearest_spectators_Å": ["Ru1–I(l) 2.68", "Ru1–I(l) 2.72", "O3–I(l) 3.04"], "structure_Å": "Ru1 0.00 0.00 2.07; O2 -1.96 -0.83 1.36; O3 0.49 -1.85 1.64; Ru(s) -0.77 -1.78 0.04; Ru(s) -2.20 0.69 0.06; Ru(s) 0.55 0.72 -0.07; Ru(s) -3.56 -1.73 0.02; Ru(s) 1.83 -1.74 -0.01; I(l) 2.61 0.23 2.64; I(l) -0.56 2.58 2.73; I(l) 1.95 -4.44 2.27"}}, "doubts": ["The barrier to getting through the layer from the gas has no estimate here, and may be what limits this step."], "run_times": ["a search for a fragment's layers with the learned potential PET-MAD (74 atoms): 681 s on 16 vCPUs (AMD EPYC).", "anneals by molecular dynamics, and relaxations with a learned potential, and not DFT (70 atoms): 118 s on one shared H100.", "relaxations with a learned potential, and not DFT (70 atoms): 1 s on one shared H100.", "rev-vdW-DF2 relaxation of a slab in our DFT code, 4 runs (70 atoms): 32 to 42 s each on 16 vCPUs (AMD EPYC).", "rev-vdW-DF2 single point on a slab in our DFT code, with a search for lower electronic states, 3 runs (70 to 73 atoms): 19 to 217 s each on 16 vCPUs (AMD EPYC).", "a search for a fragment's poses with the learned potential PET-MAD (67 atoms): 90 s on 16 vCPUs (AMD EPYC).", "a search for a step's saddles with the learned potential PET-MAD, 4 runs (67 to 73 atoms): 546 to 1,628 s each on 16 vCPUs (AMD EPYC, Intel Xeon).", "a search for a fragment's poses among spectators with the learned potential PET-MAD (73 atoms): 188 s on 16 vCPUs (AMD EPYC).", "rev-vdW-DF2 search for a saddle and its ends in our DFT code, with the learned potential PET-MAD choosing the steps, 3 runs (73 atoms): 372 to 2,000 s each on 16 vCPUs (AMD EPYC, Intel Xeon).", "r²SCAN+rVV10 single point on a slab in our DFT code, with a search for lower electronic states, 2 runs (70 to 73 atoms): 115 to 147 s each on 16 vCPUs (AMD EPYC).", "optB88-vdW single point on a slab in our DFT code, with a search for lower electronic states, 2 runs (70 to 73 atoms): 55 to 154 s each on 16 vCPUs (AMD EPYC, Intel Xeon).", "RPBE single point on a slab in our DFT code, with a search for lower electronic states, 2 runs (70 to 73 atoms): 43 to 71 s each on 16 vCPUs (AMD EPYC).", "rev-vdW-DF2 force constants of an adsorbate by finite differences in our DFT code (73 atoms): 455 s on 16 vCPUs (AMD EPYC)."]}